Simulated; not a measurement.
{"formula": "KMnICl2", "space_group": "P2_1/m", "property": "magnetic ground state among collinear orders", "method": {"name": "r²SCAN+U+rVV10 (U = 1.7 eV on Mn)", "program": "dft", "known_error": "On oxides and halides with a U in our tests, it told rightly whether a magnet has a net moment or is an antiferromagnet in 158 of 184, missed measured ordered moments by 0.3 μB on average, and gave an order to 10 of 11 that really have none. Its competing phases and elements may have used any of our builds. Put on one zero, their energies agreed within 0.13 meV per atom in nine of ten, but about one magnetic run in fifty ended in another state."}, "notes": ["The moments are spins alone, and a site's is that within a sphere whose radius is about 0.4 of its atom's shortest bond.", "The values with spin–orbit coupling rest on a further run, with no atom moved and the spins started along c. All the others leave it out.", "In our tests on five chlorides and bromides, the gap in r²SCAN with a U was up to 1.5 eV too narrow.", "With spin–orbit coupling a gap in r²SCAN+U+rVV10 is usually too narrow, so it needn't be nearer the real one than the gap without."], "caution": "Some of these results are doubtful; see the notes after them.", "structure": {"cell": {"a": 8.385, "b": 5.226, "c": 7.27, "beta": 92.74}, "sites": [["K", "2e", 0.1619, 0.25, 0.276], ["Mn", "2e", 0.4495, 0.25, 0.8071], ["I", "2e", 0.1248, 0.25, 0.7694], ["Cl", "2e", 0.5256, 0.25, 0.139], ["Cl", "2e", 0.6602, 0.25, 0.609]], "relaxed_in": "r²SCAN+U+rVV10 (U = 1.7 eV on Mn)", "starting_structure": "a calculated one from the Alexandria database"}, "values": {"magnetic_order": "antiferromagnetic", "kind_of_order_is_decided_in_this_method": true, "net_moment_μB_per_formula_unit": 0.0, "site_moments_μB": {"Mn": [4.33, -4.33]}, "with_spin_orbit": {"sizes_of_spin_moments_μB": {"Mn": 4.33}}, "without_it_on_the_same_k_points": {"sizes_of_spin_moments_μB": {"Mn": 4.33}}, "list_of_orders": [{"order": "the ground state's order (spins opposed in half of the Mn–Mn pairs at 3.90 Å, all at 5.23 Å, all at 7.27 Å and none at 8.38 Å)", "energy_meV_per_magnetic_atom": -13.7}, {"order": "spins opposed in half of the Mn–Mn pairs at 3.90 Å, all at 5.23 Å, all at 7.27 Å and all at 8.38 Å", "energy_meV_per_magnetic_atom": -13.7}, {"order": "spins opposed in half of the Mn–Mn pairs at 3.90 Å, all at 5.23 Å, none at 7.27 Å and none at 8.38 Å", "energy_meV_per_magnetic_atom": -13.6}, {"order": "spins opposed in half of the Mn–Mn pairs at 3.90 Å, all at 5.23 Å, none at 7.27 Å and all at 8.38 Å", "energy_meV_per_magnetic_atom": -13.6}, {"order": "parallel spins", "energy_meV_per_magnetic_atom": 0}]}, "ground_state": {"method": "r²SCAN+U+rVV10", "program": "dft", "energy_above_hull_meV_per_atom": 62}, "notes_on_the_results": {"notes": ["By their coarse meshes of k-points, the list's energies can be several meV off.", "The crystal's relaxation moved far from the starting structure.", "Spins are opposed in half of the Mn–Mn pairs at 3.90 Å and in all at 5.23 Å. The spins form alternating (011) layers, 4.2 Å apart. The pairs that Cl bridges at over 140° are Mn–Cl–Mn at 5.23 Å (161°), all opposed.", "This is the lowest state found from 17 collinear starts. The list's distances and energies, per Mn, are from rougher runs with fewer k-points, on the structure relaxed from parallel spins. With the full k-points, and relaxed only where that promised a gain, this state lies 13.7 meV per Mn below parallel spins. Relaxing this order promised next to no gain, so its structure is the one to which the parallel start relaxed. The list leaves out further states, from −1.2 up."]}}